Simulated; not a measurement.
{"material": "amorphous SiO₂/largely crystalline HfO₂ with an oxide layer of 50% Dy and 50% Ra, at 3.6×10¹⁴ cations/cm²", "family": "thinner and thicker dipole layers between amorphous silica and largely crystalline hafnia", "design": {"dopant": "Ra", "codopant": "Dy", "share": 50, "cations": 4}, "added_cations_1e14_per_cm2": {"Dy": 1.81, "Ra": 1.81}, "method": "Learned potentials made this structure. NEP89 quenched the two films, and PET-MAD relaxed them, and then, with every mass set to 25 u, melted the middle of the stack at 5000 K, held it at 3200 K for 4.5 ps, cooled it to 1400 K in 9 ps and then to 100 K, and relaxed it. r²SCAN in our DFT code at 500 eV (PAW, Γ point, dipole correction) then relaxed it for up to 12 steps, towards 0.12 eV/Å. Atoms tagged 0 stayed where the potentials put them, and those tagged 2 moved as one body. The undoped stacks' and crystalline oxides' values were calculated beforehand in our DFT code, with the same PAW files. A threshold shift is the vacuum step of a blank, which is the same stack with a layer of HfO₂, less this stack's. The learned potential is poor for open 4f shells, so it melted Y in place of Dy, and only the DFT relaxation tells the two apart. There Dy is trivalent, with its 4f electrons held in the core, so their levels are left out of the gap. The blank's layer has as many cations as this one. What HSE06 adds to the blank is taken from a blank with eight. No cell was tested for whether bonds still join the silica to the hafnia.", "check_against_measurements": "At this dose the method failed its check. With La, Al and Y, mean shifts from the blank were 0.165 V off, where predicting no shift gives 0.166, though the three came out in the measured order. From the stack with no layer, which wasn't the check's zero, they were 0.05 V off. The measured values were interpolated or scaled from other doses, and the other elements and quantities are unchecked at this one. Measured with Dy alone, in other stacks: about −0.25 V from a 1 nm cap, of which an unknown share reached the interface (Van Elshocht et al., Journal of Vacuum Science and Technology B 27, 209, 2009). No measured shift was compared for Ra.", "limits": "There is no silicon channel, gate metal or fixed charge, and the layer was put at the interface by hand. The potentials have no explicit long-range electrostatics. PET-MAD's energies favour large dipoles more than r²SCAN's do, so it probably exaggerates differences between layers. The slab's free faces can set its gap. The melt's height is fixed by an assumed volume for each oxide, which the added thickness mostly repeats.", "note": "This is one small glass. Its step scatters from glass to glass by 0.6 to 1.2 V, depending on the layer, so only the mean of many is a prediction. A state's shares are as our DFT code divides it among the atoms, and another division would give other shares.", "caution": "Some of these results are doubtful; see the notes after them.", "zero_of_the_shifts": "The blank only adds HfO₂ to HfO₂, which should shift nothing, yet its vacuum step lies 0.21 ± 0.05 V from that of the stack with no layer, for an unknown cause. So the zero of these shifts is unsure by about that much, and those from the blank were mostly more negative than the measured ones.", "threshold_shift_of_all_cells_V": {"mean": -0.518, "standard_error": 0.079, "cells": 128, "mean_from_the_stack_with_no_layer": -0.305}, "r2SCAN": {"vacuum_step_hafnia_less_silica_eV": -1.836, "slab_gap_eV": 3.911, "highest_filled_state_shares": {"O": 0.95, "Si": 0.04, "Hf": 0.0, "Ra": 0.0, "Dy": 0.01}, "lowest_empty_state_shares": {"O": 0.39, "Si": 0.0, "Hf": 0.6, "Ra": 0.0, "Dy": 0.0}, "threshold_shift_V": 0.134, "largest_force_left_eV_per_angstrom": 0.095, "dopants": {"Dy": {"effective_coordination_number": 5.2, "oxygen_bond_angstrom": 2.229, "share_of_its_oxygens_on_Si": 0.6, "share_of_its_oxygens_on_Hf": 0.6}, "Ra": {"effective_coordination_number": 4.77, "oxygen_bond_angstrom": 2.739, "share_of_its_oxygens_on_Si": 0.3, "share_of_its_oxygens_on_Hf": 0.7}}, "Si_O_Si_bridges": 43, "oxygens_on_one_Si": 10, "O_O_bonds": 0}, "structure_from_the_learned_potentials": {"cell_angstrom": [10.5, 10.5, 28.0], "elements": "O Si Si O O Si Si O O Si O O Si O O O O O Si O O O O O O O O O Si O O Si O O O Si Si O O O Si O O O Si O O Si O O Si Si Si O Si O O O O Si O O Si Si Si O Si Si O O O O O O Hf O Hf Hf O O O O Hf Hf O Hf O O O O O O Hf Hf O O Hf Hf O O Hf O O Hf Hf O O O O Hf Hf O O Hf O O Hf O O O O O Hf O O Hf O Hf O Hf O O O O Hf O O O Hf O O O O Hf Ra Dy O O O O O Dy Ra", "tags": "011101000001011010001111010101010000000011110111101000111001010111011001112211222121221112221211221122122221111211211122121212111222221211221121111111111", "positions_angstrom": [[0.079, 10.281, 7.684], [8.813, 3.047, 11.321], [7.838, 5.816, 10.992], [1.273, 3.288, 9.776], [1.404, 2.57, 7.48], [7.124, 3.599, 9.076], [5.028, 10.358, 7.048], [2.867, 2.865, 5.37], [10.083, 4.404, 7.703], [9.795, 4.608, 6.092], [2.537, 8.238, 8.452], [8.533, 3.036, 9.695], [1.362, 2.436, 5.858], [8.73, 4.65, 11.658], [5.432, 0.723, 11.142], [9.0, 10.304, 5.524], [8.742, 7.164, 10.748], [5.268, 10.115, 8.627], [1.043, 3.939, 8.28], [8.203, 4.44, 5.741], [8.428, 9.45, 9.622], [5.288, 3.195, 12.489], [2.615, 3.03, 11.843], [0.587, 9.236, 9.834], [4.459, 1.349, 6.744], [2.239, 8.937, 12.578], [0.972, 0.906, 5.468], [3.709, 9.288, 10.552], [0.024, 10.211, 6.046], [3.338, 1.346, 9.72], [4.045, 9.175, 6.515], [6.023, 2.219, 11.437], [6.815, 3.069, 7.524], [0.403, 8.743, 5.525], [2.076, 5.134, 7.885], [9.358, 0.05, 8.736], [3.682, 5.298, 8.107], [0.218, 3.483, 5.331], [10.279, 6.094, 5.642], [7.656, 1.917, 5.405], [2.98, 8.083, 11.387], [3.264, 7.69, 14.768], [10.12, 2.646, 12.16], [2.533, 4.848, 13.648], [0.621, 7.326, 6.265], [3.972, 5.259, 9.662], [5.941, 2.95, 9.973], [4.43, 0.109, 9.99], [7.421, 8.724, 12.331], [2.228, 7.192, 6.054], [2.325, 8.882, 14.202], [4.264, 2.882, 6.216], [7.805, 0.562, 6.27], [8.265, 0.832, 7.815], [0.29, 10.422, 10.874], [1.479, 0.845, 11.378], [7.176, 5.21, 9.604], [6.435, 10.212, 6.266], [4.238, 3.925, 7.473], [7.067, 7.437, 13.358], [4.31, 6.599, 7.353], [1.772, 7.22, 10.538], [3.308, 7.849, 7.063], [2.177, 2.132, 10.573], [1.164, 7.892, 9.15], [9.95, 0.951, 9.936], [7.058, 3.302, 5.953], [8.524, 8.752, 11.102], [8.318, 7.298, 14.422], [5.545, 3.432, 5.336], [0.199, 7.421, 7.85], [7.593, 2.121, 11.929], [9.409, 7.384, 19.097], [4.76, 1.59, 16.656], [4.186, 3.745, 21.143], [0.305, 3.748, 22.617], [5.797, 9.324, 18.522], [6.249, 5.28, 18.443], [5.602, 5.5, 20.66], [3.072, 5.495, 20.855], [2.746, 0.244, 22.666], [5.833, 7.514, 14.384], [6.85, 1.994, 22.243], [2.83, 5.707, 18.468], [8.324, 5.496, 20.855], [6.851, 8.994, 22.243], [2.772, 10.28, 14.887], [4.264, 0.243, 18.987], [3.214, 5.969, 16.551], [7.996, 7.244, 22.667], [5.555, 3.748, 22.615], [5.599, 1.998, 20.658], [1.101, 3.394, 13.328], [1.601, 8.993, 22.245], [1.272, 4.474, 17.747], [1.623, 9.653, 17.552], [1.601, 5.494, 22.246], [4.188, 7.246, 21.144], [1.403, 6.998, 18.669], [0.308, 4.349, 14.946], [1.601, 1.994, 22.243], [0.305, 0.248, 22.616], [4.509, 9.139, 16.972], [9.438, 3.745, 21.143], [9.437, 7.247, 21.143], [0.304, 7.25, 22.619], [0.35, 1.999, 20.66], [1.172, 1.99, 14.647], [9.293, 9.005, 16.861], [8.432, 7.286, 16.452], [10.143, 5.574, 18.477], [3.073, 8.994, 20.855], [4.321, 3.938, 18.906], [8.531, 1.916, 18.467], [7.996, 0.244, 22.666], [9.461, 3.656, 19.033], [0.68, 2.953, 16.436], [9.45, 1.997, 16.732], [2.746, 7.242, 22.668], [3.072, 1.997, 20.854], [8.093, 5.662, 17.829], [8.323, 8.996, 20.855], [4.79, 7.326, 16.076], [2.747, 3.744, 22.669], [4.511, 6.917, 18.89], [9.437, 0.246, 21.142], [6.657, 7.903, 17.372], [5.203, 2.052, 18.489], [9.556, 0.237, 19.041], [4.186, 0.246, 21.142], [5.554, 0.249, 22.616], [0.352, 5.5, 20.661], [8.323, 1.996, 20.853], [5.554, 7.248, 22.619], [0.076, 8.992, 18.488], [0.351, 8.998, 20.659], [3.979, 7.029, 11.985], [6.818, 6.222, 12.238], [6.852, 5.494, 22.245], [5.602, 8.998, 20.66], [5.696, 5.499, 16.583], [2.173, 1.943, 17.147], [7.997, 3.744, 22.668], [3.086, 0.21, 16.81], [4.628, 3.564, 15.026], [1.445, 6.269, 15.202], [0.848, 8.366, 14.656], [6.826, 0.566, 18.418], [9.737, 9.642, 11.88], [6.838, 3.26, 18.319], [10.203, 6.389, 16.615], [3.966, 4.936, 11.707], [9.792, 10.444, 14.598]]}, "structure_after_r2SCAN": {"cell_angstrom": [10.5, 10.5, 28.0], "elements": "O Si Si O O Si Si O O Si O O Si O O O O O Si O O O O O O O O O Si O O Si O O O Si Si O O O Si O O O Si O O Si O O Si Si Si O Si O O O O Si O O Si Si Si O Si Si O O O O O O Hf O Hf Hf O O O O Hf Hf O Hf O O O O O O Hf Hf O O Hf Hf O O Hf O O Hf Hf O O O O Hf Hf O O Hf O O Hf O O O O O Hf O O Hf O Hf O Hf O O O O Hf O O O Hf O O O O Hf Ra Dy O O O O O Dy Ra", "tags": "011101000001011010001111010101010000000011110111101000111001010111011001112211222121221112221211221122122221111211211122121212111222221211221121111111111", "positions_angstrom": [[0.079, 10.281, 7.684], [8.757, 3.02, 11.278], [7.798, 5.796, 10.913], [1.268, 3.28, 9.768], [1.404, 2.57, 7.48], [7.112, 3.589, 9.054], [5.028, 10.358, 7.048], [2.867, 2.865, 5.37], [10.083, 4.404, 7.703], [9.795, 4.608, 6.092], [2.537, 8.238, 8.452], [8.519, 3.014, 9.654], [1.362, 2.436, 5.858], [8.637, 4.62, 11.629], [5.361, 0.731, 11.143], [9.0, 10.304, 5.524], [8.738, 7.127, 10.714], [5.268, 10.115, 8.627], [1.043, 3.939, 8.28], [8.203, 4.44, 5.741], [8.435, 9.418, 9.571], [5.288, 3.211, 12.461], [2.657, 2.971, 11.793], [0.612, 9.216, 9.822], [4.459, 1.349, 6.744], [2.142, 8.894, 12.454], [0.972, 0.906, 5.468], [3.706, 9.255, 10.521], [0.024, 10.211, 6.046], [3.299, 1.298, 9.652], [4.045, 9.175, 6.515], [5.984, 2.217, 11.412], [6.815, 3.069, 7.524], [0.403, 8.743, 5.525], [2.076, 5.134, 7.885], [9.358, 0.05, 8.736], [3.682, 5.298, 8.107], [0.218, 3.483, 5.331], [10.279, 6.094, 5.642], [7.656, 1.917, 5.405], [2.959, 8.042, 11.324], [3.127, 7.609, 14.632], [10.077, 2.622, 12.078], [2.385, 4.869, 13.47], [0.621, 7.326, 6.265], [3.988, 5.26, 9.653], [5.928, 2.946, 9.949], [4.405, 0.089, 9.972], [7.358, 8.716, 12.22], [2.228, 7.192, 6.054], [2.173, 8.792, 14.07], [4.264, 2.882, 6.216], [7.805, 0.562, 6.27], [8.265, 0.832, 7.815], [0.295, 10.383, 10.867], [1.47, 0.83, 11.365], [7.179, 5.203, 9.509], [6.435, 10.212, 6.266], [4.238, 3.925, 7.473], [6.963, 7.412, 13.2], [4.31, 6.599, 7.353], [1.759, 7.149, 10.487], [3.308, 7.849, 7.063], [2.174, 2.096, 10.53], [1.163, 7.871, 9.134], [9.948, 0.926, 9.944], [7.058, 3.302, 5.953], [8.514, 8.718, 11.046], [8.218, 7.207, 14.236], [5.545, 3.432, 5.336], [0.199, 7.421, 7.85], [7.557, 2.07, 11.872], [9.283, 7.188, 18.89], [4.706, 1.355, 16.457], [4.075, 3.55, 20.918], [0.193, 3.553, 22.393], [5.697, 9.14, 18.315], [6.126, 5.082, 18.198], [5.491, 5.305, 20.436], [2.961, 5.3, 20.63], [2.635, 0.049, 22.441], [5.743, 7.531, 14.232], [6.739, 1.799, 22.019], [2.707, 5.536, 18.252], [8.212, 5.3, 20.631], [6.74, 8.798, 22.019], [2.604, 10.174, 14.771], [4.161, 0.061, 18.786], [3.093, 5.806, 16.347], [7.884, 7.048, 22.442], [5.444, 3.553, 22.391], [5.488, 1.803, 20.433], [1.072, 3.317, 13.207], [1.49, 8.798, 22.02], [1.165, 4.299, 17.582], [1.525, 9.502, 17.417], [1.49, 5.299, 22.021], [4.077, 7.05, 20.92], [1.282, 6.83, 18.453], [0.235, 4.198, 14.838], [1.49, 1.799, 22.019], [0.194, 0.053, 22.392], [4.402, 8.97, 16.787], [9.327, 3.55, 20.919], [9.326, 7.052, 20.919], [0.193, 7.054, 22.395], [0.239, 1.804, 20.435], [1.204, 1.903, 14.511], [9.157, 8.818, 16.681], [8.301, 7.109, 16.26], [10.015, 5.385, 18.254], [2.962, 8.799, 20.631], [4.216, 3.751, 18.682], [8.427, 1.723, 18.24], [7.885, 0.049, 22.441], [9.348, 3.457, 18.808], [0.615, 2.761, 16.276], [9.374, 1.79, 16.525], [2.634, 7.047, 22.443], [2.961, 1.802, 20.63], [7.972, 5.469, 17.618], [8.212, 8.8, 20.631], [4.67, 7.179, 15.875], [2.636, 3.549, 22.444], [4.391, 6.734, 18.686], [9.325, 0.051, 20.918], [6.534, 7.716, 17.19], [5.108, 1.867, 18.271], [9.446, 0.05, 18.83], [4.075, 0.051, 20.918], [5.443, 0.054, 22.391], [0.241, 5.304, 20.436], [8.212, 1.801, 20.629], [5.443, 7.053, 22.394], [-0.042, 8.797, 18.269], [0.24, 8.803, 20.435], [3.967, 7.023, 11.955], [6.705, 6.216, 12.076], [6.74, 5.299, 22.02], [5.49, 8.803, 20.436], [5.585, 5.341, 16.355], [2.144, 1.817, 17.028], [7.886, 3.549, 22.443], [2.989, 0.052, 16.665], [4.37, 3.361, 14.917], [1.327, 6.168, 15.023], [0.702, 8.252, 14.48], [6.731, 0.376, 18.207], [9.721, 9.589, 11.837], [6.732, 3.074, 18.076], [10.075, 6.231, 16.42], [3.956, 4.924, 11.691], [9.551, 10.3, 14.483]]}, "notes_on_the_results": {"known_limit": "Where our DFT code holds a lanthanide's 4f shell in the core, it uses pslibrary's PAW files with an added f projector. That projector was set by agreement with VASP, so a repeat in VASP isn't wholly independent. "}, "run_times": ["melt and quench of 2 cells with the learned potential PET-MAD, 64 runs (153 atoms): 2,595 to 5,361 s each on 4 vCPUs (AMD EPYC, Intel Xeon).", "r²SCAN relaxation in our DFT code, 128 runs (153 atoms): 208 to 2,687 s each on 16 vCPUs (AMD EPYC, Intel Xeon).", "HSE06 single point in our DFT code, 4 runs (153 atoms): 413 to 945 s each on 16 vCPUs (AMD EPYC, Intel Xeon)."]}